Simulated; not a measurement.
{"material": "amorphous Si₇₁H₂₉ at 2.056 g/cm³", "family": "covalent amorphous films", "design": {"base": "Si", "second": "H", "second_percent": 29, "third": null, "third_percent": 0, "fourth": null, "fourth_percent": 0, "packing": 94}, "nominal_atomic_percent": {"H": 29.0, "Si": 71.0}, "method": "One cell of this glass, which learned potentials quenched from the melt and DFT then relaxed. One cell's values scatter about the glass's. Springs hindered gas molecules from forming while it was hot, and where there is Si they also hinder any O from bonding to C or H. The density is an input. So fast a quench leaves far more dangling bonds than a real film has, and the composition may really crystallise or unmix. VASP then calculated the cells in r²SCAN+rVV10 at one k-point, without spin. A cell counts as relaxed if no force is over 0.15 eV/Å. A learned potential proposes how the ions follow a strain or a field, and directions in which it slides are pinned. That can leave one cell's modulus a fifth too high. The moduli are Voigt's averages, an upper bound. Neighbours are counted within 0.4 Å of the sum of their covalent radii but not across four-membered rings, and their means are over the atoms other than hydrogen. The mean bond length averages each kind of bond's median, and leaves out bonds to hydrogen. The formation energy is from the elements' crystals and molecules, whose runs had their own cutoff and k-meshes, with no correction. The electrons' responses are plain r²SCAN's. The spectrum is of independent electrons on a finer mesh, with the empty bands raised by HSE06's shift. The index is at 633 nm, from ε∞ in a finite field, with that spectrum's dispersion. A defect's absorption can pull a cell's index below √ε∞.", "check_against_measurements": {"summary": "Against measurements on deposited films, at their measured densities, this method's mean error, and its root-mean-square error in a change, were: Young's modulus 15% high and 31% (9 cases, and 4 with no value); index 31% high and 76% (10 cases, and 7 with no value); dielectric constant κ 4% low and 23% (13 cases, and 1 with no value). Over amorphous materials of all sorts, they were 1% high and 2% for 50 bond lengths, and 1% high and 13% for 53 coordination numbers. The index did no better than predicting no change. No formation energy or thermal conductivity was compared.", "properties": {"Young's modulus": {"bar": "missed, with an error in a change of 31%, against a bar of 22% and 143% for predicting no change", "least_change_taken_as_resolved": "37%"}, "dielectric constant κ": {"bar": "missed, with an error in a change of 23%, against a bar of 15% and 40% for predicting no change", "least_change_taken_as_resolved": "27%"}, "mean bond length": {"bar": "missed, with an error in a change of 2.7% among films, against a bar of 2% and 22% for predicting no change", "least_change_taken_as_resolved": "4%"}, "mean coordination number": {"bar": "missed, with an error in a change of 13% (15% among films), against a bar of 10% and 69% for predicting no change", "least_change_taken_as_resolved": "17%"}}, "failed": {"refractive index": "an error in a change of 76%, against a bar of 3.5% and 18% for predicting no change"}}, "atoms_in_the_cell": {"H": 36, "Si": 88}, "density_g_per_cm3": 2.056, "youngs_modulus_gpa": 78.235, "mean_coordination": 4.023, "mean_bond_length_angstrom": 2.331, "formation_energy_ev_per_atom": 0.207, "pressure_gpa": 2.712, "bulk_modulus_gpa": 56.588, "shear_modulus_gpa": 30.811, "hse06_gap_between_levels_at_gamma_ev": 0.255, "failures": ["It gave no response to a field. Its gap in r²SCAN is under 0.25 eV, which is too narrow for a finite field."], "structure_from_the_learned_potential": {"cubic_cell_side_angstrom": 12.652, "positions_angstrom": {"H": [[5.527, 2.274, 9.612], [10.596, 3.108, 2.046], [10.134, 9.962, 8.467], [2.173, 1.181, 12.643], [11.347, 4.431, 4.367], [12.398, 7.972, 2.212], [8.149, 2.586, 10.654], [10.736, 5.256, 2.187], [1.416, 6.23, 10.597], [0.542, 7.775, 9.03], [7.832, 2.806, 3.817], [4.232, 5.675, 0.405], [1.031, 5.252, 5.774], [8.285, 4.332, 0.022], [7.142, 4.255, 10.458], [5.995, 10.849, 2.02], [8.104, 1.399, 6.31], [6.873, 8.142, 11.586], [10.906, 8.13, 9.403], [10.473, 2.772, 11.076], [8.865, 3.365, 6.116], [12.109, 7.315, 7.161], [9.993, 6.673, 0.322], [5.382, 11.078, 7.346], [3.457, 2.34, 1.602], [10.332, 5.23, 8.832], [7.578, 0.605, 4.183], [11.057, 3.363, 6.696], [0.237, 6.026, 1.367], [0.042, 4.485, 11.079], [2.243, 4.878, 1.748], [7.665, 2.324, 8.398], [0.23, 3.763, 2.268], [0.842, 0.886, 1.922], [3.145, 3.91, 0.071], [0.094, 5.256, 7.829]], "Si": [[10.278, 9.678, 7.012], [1.795, 7.912, 8.236], [1.427, 2.708, 6.488], [1.771, 12.635, 4.25], [8.86, 12.275, 4.555], [6.167, 11.172, 12.077], [2.861, 10.149, 1.032], [2.822, 0.799, 9.622], [7.881, 11.937, 8.304], [10.877, 11.296, 10.724], [9.788, 0.158, 9.401], [8.445, 5.724, 4.343], [12.288, 11.735, 4.381], [8.216, 4.669, 6.398], [7.719, 8.721, 10.495], [1.667, 6.377, 1.149], [7.716, 7.027, 8.904], [6.934, 9.088, 5.458], [5.168, 9.825, 8.164], [9.479, 5.955, 7.844], [2.489, 12.227, 6.435], [4.932, 9.879, 4.654], [5.261, 11.55, 3.119], [9.402, 9.58, 11.826], [10.487, 1.634, 2.22], [1.3, 4.43, 8.104], [3.426, 10.156, 6.339], [4.752, 6.203, 6.783], [7.139, 1.312, 7.444], [11.842, 0.824, 8.407], [3.309, 9.253, 9.368], [7.401, 4.11, 3.221], [3.977, 6.09, 4.646], [8.368, 10.768, 6.268], [12.346, 10.44, 6.34], [5.252, 0.672, 12.407], [7.139, 4.028, 0.928], [2.263, 2.279, 4.305], [3.165, 1.483, 7.456], [0.873, 7.878, 4.226], [5.102, 4.475, 3.429], [3.099, 11.955, 2.463], [10.736, 7.462, 6.607], [11.203, 7.635, 4.302], [5.914, 7.716, 1.898], [3.305, 1.011, 0.946], [11.997, 8.98, 1.213], [1.515, 4.024, 2.964], [3.044, 5.972, 8.299], [2.199, 8.311, 2.361], [8.888, 0.946, 0.567], [0.415, 8.864, 11.854], [6.77, 1.726, 1.13], [4.026, 7.94, 11.192], [1.503, 10.865, 11.873], [1.458, 8.923, 6.181], [4.327, 5.779, 10.28], [7.544, 7.752, 3.661], [10.636, 5.516, 3.644], [0.618, 1.467, 10.174], [12.552, 12.553, 11.797], [10.807, 0.907, 4.548], [4.509, 1.971, 10.66], [4.626, 2.398, 4.364], [6.081, 4.406, 7.334], [4.965, 9.274, 0.273], [9.942, 8.08, 0.821], [6.433, 5.17, 9.527], [1.661, 5.731, 4.521], [3.27, 3.902, 11.247], [5.174, 2.354, 6.677], [11.346, 9.117, 10.415], [2.219, 11.228, 9.712], [9.255, 10.942, 2.628], [8.363, 11.318, 0.457], [1.089, 3.703, 10.356], [11.584, 11.045, 2.269], [0.684, 11.748, 7.925], [12.208, 0.43, 1.331], [4.222, 8.039, 3.428], [1.906, 7.134, 11.664], [9.491, 8.671, 3.006], [6.163, 0.995, 3.3], [6.634, 10.659, 9.827], [5.391, 5.491, 1.314], [6.234, 7.932, 7.317], [9.341, 1.803, 11.053], [11.779, 2.087, 6.438]]}}, "structure_relaxed_by_dft": {"cubic_cell_side_angstrom": 12.652, "positions_angstrom": {"H": [[5.523, 2.293, 9.576], [10.551, 3.145, 2.102], [10.144, 10.019, 8.461], [2.209, 1.113, 12.575], [11.282, 4.398, 4.44], [12.609, 8.17, 2.186], [7.802, 2.263, 10.755], [10.743, 5.244, 2.217], [1.451, 6.255, 10.611], [0.531, 7.754, 9.036], [7.914, 2.787, 3.84], [4.364, 5.663, 0.271], [1.097, 5.231, 5.79], [8.382, 4.274, 0.059], [7.201, 4.286, 10.444], [6.011, 10.893, 1.936], [8.085, 1.408, 6.24], [6.823, 8.173, 11.552], [10.834, 8.137, 9.411], [10.104, 2.941, 10.965], [8.9, 3.414, 6.117], [12.126, 7.336, 7.187], [10.106, 6.65, 0.359], [5.616, 11.099, 7.258], [3.384, 2.381, 1.58], [10.298, 5.265, 8.869], [7.613, 0.564, 4.18], [11.062, 3.349, 6.704], [0.241, 6.047, 1.43], [0.065, 4.497, 11.115], [2.29, 4.856, 1.734], [7.684, 2.348, 8.36], [0.201, 3.709, 2.257], [0.902, 0.876, 1.88], [3.195, 3.877, 0.072], [0.069, 5.261, 7.83]], "Si": [[10.279, 9.708, 7.009], [1.807, 7.919, 8.283], [1.43, 2.7, 6.534], [1.778, 12.629, 4.269], [8.88, 12.258, 4.557], [6.178, 11.186, 12.063], [2.84, 10.15, 1.06], [2.822, 0.767, 9.643], [7.826, 11.943, 8.28], [10.823, 11.317, 10.74], [9.733, 0.163, 9.395], [8.41, 5.726, 4.338], [12.31, 11.701, 4.367], [8.22, 4.704, 6.409], [7.684, 8.792, 10.483], [1.688, 6.333, 1.187], [7.69, 7.078, 8.903], [6.931, 9.076, 5.477], [5.055, 9.885, 8.056], [9.468, 6.001, 7.865], [2.485, 12.198, 6.431], [4.955, 9.888, 4.621], [5.287, 11.545, 3.073], [9.389, 9.543, 11.871], [10.515, 1.666, 2.259], [1.287, 4.441, 8.107], [3.446, 10.129, 6.304], [4.745, 6.227, 6.763], [7.143, 1.333, 7.399], [11.818, 0.797, 8.42], [3.357, 9.213, 9.422], [7.401, 4.065, 3.241], [3.988, 6.08, 4.612], [8.356, 10.766, 6.264], [12.375, 10.403, 6.333], [5.269, 0.695, 12.404], [7.208, 4.015, 0.942], [2.201, 2.267, 4.348], [3.161, 1.455, 7.468], [0.901, 7.846, 4.248], [5.088, 4.448, 3.383], [3.112, 11.982, 2.467], [10.755, 7.493, 6.627], [11.224, 7.612, 4.318], [5.951, 7.7, 1.871], [3.313, 1.033, 0.936], [11.998, 9.042, 1.168], [1.498, 3.949, 2.946], [3.049, 5.971, 8.298], [2.217, 8.283, 2.372], [8.913, 0.935, 0.621], [0.404, 8.89, 11.812], [6.774, 1.728, 1.149], [3.996, 7.918, 11.249], [1.519, 10.885, 11.863], [1.489, 8.891, 6.196], [4.334, 5.784, 10.279], [7.535, 7.765, 3.664], [10.616, 5.493, 3.677], [0.601, 1.461, 10.169], [12.535, 12.549, 11.805], [10.831, 0.886, 4.565], [4.519, 1.972, 10.636], [4.565, 2.395, 4.363], [6.075, 4.424, 7.325], [4.959, 9.281, 0.284], [9.968, 8.047, 0.861], [6.446, 5.181, 9.522], [1.667, 5.68, 4.493], [3.276, 3.9, 11.243], [5.161, 2.368, 6.672], [11.315, 9.15, 10.381], [2.246, 11.193, 9.704], [9.289, 10.915, 2.646], [8.362, 11.311, 0.488], [1.086, 3.703, 10.369], [11.589, 11.077, 2.246], [0.684, 11.722, 7.938], [12.228, 0.475, 1.335], [4.257, 8.038, 3.404], [1.878, 7.142, 11.725], [9.516, 8.645, 3.039], [6.124, 1.007, 3.309], [6.542, 10.693, 9.805], [5.438, 5.471, 1.276], [6.176, 7.976, 7.347], [9.177, 1.774, 11.055], [11.784, 2.068, 6.45]]}}, "run_times": ["melt and quenches on learned NEPs in LAMMPS, and an anneal on PET-MAD-S 1.6, 6 runs (124 to 125 atoms): 4,542 to 4,705 s each on 4 vCPUs (AMD EPYC).", "r²SCAN+rVV10 relaxation in VASP, 6 runs (124 to 125 atoms): 223 to 797 s each on 16 vCPUs (AMD EPYC, Intel Xeon).", "r²SCAN response to a field in VASP, 2 runs (124 to 125 atoms): 682 to 684 s each on 16 vCPUs (Intel Xeon).", "r²SCAN+rVV10 force constants in VASP, 2 runs (124 to 125 atoms): 306 to 442 s each on 16 vCPUs (AMD EPYC, Intel Xeon).", "r²SCAN+rVV10 elastic constants in VASP, 6 runs (124 to 125 atoms): 643 to 1,223 s each on 16 vCPUs (AMD EPYC).", "HSE06 levels in VASP, 4 runs (124 to 125 atoms): 54 to 382 s each on 16 vCPUs (AMD EPYC, Intel Xeon).", "r²SCAN optical spectrum in VASP, 4 runs (124 to 125 atoms): 238 to 721 s each on 16 vCPUs (AMD EPYC, Intel Xeon).", "r²SCAN response to a field in VASP, with no result, 2 runs: 54 to 68 s each on 16 vCPUs (AMD EPYC)."]}